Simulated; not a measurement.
{"formula": "Ca3SeO6", "space_group": "R-3", "property": "Seebeck coefficient against doping and temperature", "of": {"carriers": "holes"}, "method": {"name": "Boltzmann equation at a constant relaxation time, on r²SCAN's bands with spin–orbit coupling", "program": "The DFT code and BoltzTraP2 26.3.1", "known_error": "In our only tests with gaps over 1 eV in r²SCAN, on three oxides and TiCoSb, whose gaps reach 2.2 eV, it fell short of all 14 measured coefficients, typically by a third."}, "notes": ["BoltzTraP2 interpolated the bands from 90 k-points that symmetry leaves distinct, and misses further points near the edges by about 2 meV.", "Each mass is that of one parabolic band with as many holes and the same conductivity or Seebeck coefficient.", "The values without an axis are for grains of all orientations side by side.", "While one sign of carrier conducts, the coefficient depends on how the relaxation time changes with energy, and not on its length. The second set of values has scattering in proportion to the density of states, which in doped crystals missed measurements by more, nearly always falling short, and sometimes had the wrong sign.", "Doping only moves the Fermi level in the static crystal's bands, which is crude at 10²¹ per cm³. Phonon drag and polarons are left out, and whether the crystal can be so doped or so heated isn't calculated.", "The remaining notes are on the crystal's structure and ground state.", "The gap in r²SCAN is typically 20 to 30% too narrow, by our tests."], "caution": "Some of these results are doubtful; see the notes after them.", "values": {"net_doping_per_cm3": [1e+18, 1e+19, 1e+20, 1e+21], "seebeck_coefficient_microvolt_per_K": {"300 K": [755, 556, 359, 166], "600 K": [823, 625, 426, 230], "900 K": [857, 659, 460, 263]}, "seebeck_coefficient_with_scattering_by_density_of_states_microvolt_per_K": {"300 K": [719, 521, 324, 140], "600 K": [796, 598, 400, 205], "900 K": [837, 639, 440, 243]}, "seebeck_coefficient_by_axis_microvolt_per_K": {"a": {"300 K": [755, 557, 359, 165], "600 K": [823, 624, 426, 230], "900 K": [857, 659, 460, 262]}, "c": {"300 K": [754, 556, 358, 167], "600 K": [824, 626, 427, 231], "900 K": [858, 659, 461, 263]}}, "conductivity_over_relaxation_time_1e18_per_ohm_m_s": {"300 K": [0.0059, 0.059, 0.58, 5.2], "600 K": [0.0042, 0.042, 0.42, 3.9], "900 K": [0.0033, 0.033, 0.33, 3.1]}, "conductivity_over_relaxation_time_by_axis_1e18_per_ohm_m_s": {"a": {"300 K": [0.0065, 0.065, 0.64, 5.8], "600 K": [0.0046, 0.046, 0.46, 4.3], "900 K": [0.0036, 0.036, 0.36, 3.4]}, "c": {"300 K": [0.0047, 0.047, 0.46, 4.1], "600 K": [0.0034, 0.033, 0.33, 3.1], "900 K": [0.0026, 0.026, 0.26, 2.5]}}, "fermi_level_below_the_valence_band_top_eV": {"300 K": [-0.17, -0.11, -0.05, 0.02], "600 K": [-0.4, -0.28, -0.16, -0.03], "900 K": [-0.64, -0.46, -0.28, -0.1]}, "conductivity_mass_in_electron_masses": {"300 K": [4.8, 4.8, 4.8, 5.4], "600 K": [6.7, 6.7, 6.7, 7.2], "900 K": [8.6, 8.6, 8.7, 9.1]}, "seebeck_mass_in_electron_masses": {"300 K": [7.6, 7.6, 7.5, 7.1], "600 K": [6.4, 6.4, 6.4, 6.2], "900 K": [5.6, 5.6, 5.6, 5.4]}, "highest_power_factor_over_relaxation_time_1e10_W_per_m_K2_s": {"300 K": 14, "600 K": 21, "900 K": 21}, "doping_at_that_power_factor_per_cm3": {"300 K": 9e+20, "600 K": 1e+21, "900 K": 1e+21}, "seebeck_coefficient_at_that_power_factor_microvolt_per_K": {"300 K": 178, "600 K": 230, "900 K": 263}, "gap_of_these_bands_eV": 2.99}, "structure": {"cell": {"a": 9.181, "c": 10.778}, "sites": [["Ca", "18f", 0.0391, 0.2689, 0.2072], ["Se", "3a", 0, 0, 0], ["Se", "3b", 0, 0, 0.5], ["O", "18f", 0.026, 0.1716, 0.9016], ["O", "18f", 0.0264, 0.1768, 0.4063]], "relaxed_in": "r²SCAN", "starting_structure": "a calculated one from the Alexandria database"}, "ground_state": {"method": "r²SCAN", "program": "dft", "energy_above_hull_meV_per_atom": 28, "magnetic_order": "none"}, "notes_on_the_results": {"notes": ["The bands have a gap of 2.99 eV, against a gap of 2.99 eV without spin–orbit coupling.", "Within 0.3 eV of their top, the valence bands have maxima at the zone-boundary point k = (0.5, 0.5, 0) (3 valleys), at the zone-boundary point k = (0, 1, 0.5) (one valley, shared by 2 bands, 0.09 eV lower) and at the zone-boundary point k = (0, 1, 0.5) (one valley, shared by 2 bands, 0.19 eV lower). Here k is in the reciprocal axes of the conventional cell. Valleys with a barrier of under 15 meV between them count as one.", "The highest power factor is sought among the dopings of 10¹⁷ to 10²¹ per cm³ that give the coefficient the carriers' own sign, and leave the Fermi level within 0.5 eV of the gap. At 600 and 900 K it is still rising at one of those limits.", "The remaining notes are on the crystal's structure and ground state.", "Another structure of this formula, one built by analogy with a form of Ca₃TeO₆, in space group P2_1/c, lies 18 meV per atom below the crystal."]}, "run_times": {"this_property": ["r²SCAN+SOC single point with band energies, 2 runs (20 atoms, 54 k-points): 19 s (bands at 32 k-points) and 28 s (bands at 98 k-points) on 16 vCPUs (AMD EPYC).", "BoltzTraP2, band interpolation and Boltzmann transport (20 atoms, 14 bands, 90 irreducible k-points): 4 s on 4 vCPUs (AMD EPYC).", "BoltzTraP2, band interpolation and search for valleys (20 atoms, 14 bands, 90 irreducible k-points): 2 s on 4 vCPUs (AMD EPYC).", "Together these used 13 vCPU-minutes."]}}